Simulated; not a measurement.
{"formula": "Li3PaS4", "space_group": "P2/c", "property": "orbital make-up of the electronic states", "method": {"name": "r²SCAN, with Löwdin's projections of the states", "program": "our DFT code", "known_error": "In our tests on 61 crystals, our DFT code and VASP agreed within 0.05 eV on a centre and 1 point on a share nine times in ten, but another choice of orbitals often changes a share by 10 to 60% of itself, and typically moves a centre by 0.1 eV, or by 0.3 for an early metal's d and 0.7 for a metal's p."}, "notes": ["Our DFT code projects the states on free atoms' orbitals, made orthogonal by Löwdin's method, and our own script averages over energy, so counts and shares are approximate.", "A shell's centre is the mean energy of the middle 80% of its filled states, over all its element's atoms, and its marks are the means around their 10% and 90% points. Its count includes its share of the bonds, so a formally empty shell has one too.", "Energies are from the valence-band top, and states are counted down to −12 eV, or −17 for Pa 6d and S 3p. A shell may have gaps between its marks, so its centre is a mean and needn't be a level. Weight in a distant band can pull a mark far out, and the centre too.", "In reality the 5f states of Pa are much changed by spin–orbit coupling and by correlation, which are left out, so their figures are only a rough guide.", "The shares of the highest filled and the lowest empty state are means over any states that are degenerate with them. Those within 0.3 eV can differ, since a flatter band nearby can outweigh that state.", "The rest of the states lies in shells that aren't named, such as most elements' outer s, or in no orbital, as between the atoms. Most metals' empty p shells aren't projected on, so their neighbours' counts and shares take in part of that weight.", "The d shell of Pa is wide enough to take in part of the neighbours' states, so its weight in the filled states can be too high.", "The remaining notes are on the crystal's structure and ground state.", "Few compounds of Pa have been made, so a missing competing phase is likelier than usual.", "The gap in r²SCAN is typically 20 to 30% too narrow, by our tests.", "With spin–orbit coupling a gap in r²SCAN is usually too narrow, so it needn't be nearer the real one than the gap without."], "values": {"filled_shells": {"Pa 6d": {"electrons_per_atom": 2.8, "centre_eV": null, "lower_mark_eV": null, "upper_mark_eV": -1.2}, "Pa 5f": {"electrons_per_atom": 1.7, "centre_eV": -1.11, "lower_mark_eV": -3.4, "upper_mark_eV": -0.4}, "S 3p": {"electrons_per_atom": 4.7, "centre_eV": -1.6, "lower_mark_eV": -3.1, "upper_mark_eV": -0.4}}, "shares_within_0.3_eV_of_the_valence_band_top_percent": {"S 3p": 90, "Pa 5f": 6, "Pa 6d": 1, "the rest": 3}, "shares_within_0.3_eV_of_the_conduction_band_bottom_percent": {"Pa 5f": 92, "Pa 6d": 3, "S 3p": 3, "the rest": 2}, "shares_of_the_highest_filled_state_percent": {"S 3p": 95, "Pa 5f": 2, "Pa 6d": 1, "the rest": 1}, "shares_of_the_lowest_empty_state_percent": {"Pa 5f": 98, "S 3p": 1, "the rest": 1}}, "structure": {"cell": {"a": 6.499, "b": 7.621, "c": 6.678, "beta": 110.1}, "sites": [["Li", "2e", 0, 0.0993, 0.25], ["Li", "2e", 0, 0.645, 0.25], ["Li", "2f", 0.5, 0.8833, 0.25], ["Pa", "2f", 0.5, 0.3531, 0.25], ["S", "4g", 0.2465, 0.1246, 0.0083], ["S", "4g", 0.2599, 0.387, 0.5002]], "relaxed_in": "r²SCAN", "starting_structure": "a calculated one from the Alexandria database"}, "ground_state": {"method": "r²SCAN", "program": "our DFT code", "energy_above_hull_meV_per_atom": 0, "magnetic_order": "none"}, "notes_on_the_results": {"notes": ["Part of Pa 6d lies far down, among the s bands, which pull its lower mark down to −11.6 eV, and can pull its centre too, which comes out at −4.01 eV, so neither is given as a value."]}, "run_times": {"this_property": ["Our DFT code, r²SCAN single point with density of states (16 atoms, 4×4×4 k-mesh, 648-point k-mesh for the density of states): 44 s on 16 vCPUs (Intel Xeon)."]}}